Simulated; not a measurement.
{"series": "A free film of polar orthorhombic (Pca2₁) ZrO2 with (001) faces, 6 layers of cations thick, at its crystal's own lattice, with n × (O replaced by 2 F) on each face of the cell", "what_changes": "the number n", "about": "These values are gathered from the members' own records, and the series may have further members that aren't given here. A pair of members is compared in the methods that have both. The methods disagree on it if two put it in opposite orders, each by more than any stated margin, and it's otherwise too close to tell if one is within that margin. Signs are counted likewise. A percentage is null where the mean size is within the margin. Agreement between methods doesn't show that they're right.", "quantities": [{"quantity": "the film's energy over the compound's usual crystal, against free HF and H2O at 0 K, in meV per cation", "methods_and_checks": ["Single points, in VASP unless another code is named, on r²SCAN+rVV10 structures that the learned potential PET-MAD searched, at 0 K with static nuclei. One-shot HSE06 is HSE06's energy and levels on r²SCAN+rVV10's orbitals, without self-consistency. It hasn't been checked against measurements. A search with twice the effort, from another seed, found a lower form, by over 0.02 J/m², in 3 of 34 films with an ending or moved ions that keep their phase. The largest gain was 0.09 J/m², or 8% of their mean surface energy. The records give the forms so found, but a film with no such start may have missed as much."], "members": [{"member": "n = 1", "note": "It has left its phase, as it was cut, and its middle fits the monoclinic (P2₁/c) crystal.", "r²SCAN+rVV10": 26.1, "r²SCAN": -23.4, "PBEsol": -2.5, "LDA": 9.1, "one-shot HSE06": -21.0, "HSE06": -21.6}, {"member": "n = 2", "note": "It has left its phase, as it was cut, and its middle fits the monoclinic (P2₁/c) crystal.", "r²SCAN+rVV10": -359.2, "r²SCAN": -391.6, "PBEsol": -334.7, "LDA": -397.8, "one-shot HSE06": -365.5, "HSE06": -366.8}], "agreement": {"margin": 3.0, "all methods": {"on_each_member's_sign": {"agree": 1, "disagree": 1}, "on_each_pair's_order": {"agree": 1, "disagree": 0}}, "r²SCAN against r²SCAN+rVV10": {"on_each_member's_sign": {"agree": 1, "disagree": 1}, "on_each_pair's_order": {"agree": 1, "disagree": 0}, "mean_difference": -41.0, "mean_absolute_difference_as_percent_of_the_mean_size": 21.3, "mean_absolute_difference_in_changes_between_members_as_percent_of_their_mean_size": 4.4}, "PBEsol against r²SCAN+rVV10": {"on_each_member's_sign": {"agree": 1, "disagree": 0, "too_close_to_tell": 1}, "on_each_pair's_order": {"agree": 1, "disagree": 0}, "mean_difference": -2.05, "mean_absolute_difference_as_percent_of_the_mean_size": 13.8, "mean_absolute_difference_in_changes_between_members_as_percent_of_their_mean_size": 13.8}, "LDA against r²SCAN+rVV10": {"on_each_member's_sign": {"agree": 2, "disagree": 0}, "on_each_pair's_order": {"agree": 1, "disagree": 0}, "mean_difference": -27.8, "mean_absolute_difference_as_percent_of_the_mean_size": 14.4, "mean_absolute_difference_in_changes_between_members_as_percent_of_their_mean_size": 5.6}, "one-shot HSE06 against r²SCAN+rVV10": {"on_each_member's_sign": {"agree": 1, "disagree": 1}, "on_each_pair's_order": {"agree": 1, "disagree": 0}, "mean_difference": -26.7, "mean_absolute_difference_as_percent_of_the_mean_size": 13.9, "mean_absolute_difference_in_changes_between_members_as_percent_of_their_mean_size": 10.6}, "HSE06 against r²SCAN+rVV10": {"on_each_member's_sign": {"agree": 1, "disagree": 1}, "on_each_pair's_order": {"agree": 1, "disagree": 0}, "mean_difference": -27.7, "mean_absolute_difference_as_percent_of_the_mean_size": 14.4, "mean_absolute_difference_in_changes_between_members_as_percent_of_their_mean_size": 10.4}}}, {"quantity": "the film's gap, in eV", "methods_and_checks": ["Single points, in VASP unless another code is named, on r²SCAN+rVV10 structures that the learned potential PET-MAD searched, at 0 K with static nuclei. One-shot HSE06 is HSE06's energy and levels on r²SCAN+rVV10's orbitals, without self-consistency. The crystals' ionisation energies in HSE06, one-shot or self-consistent, against 9 from photoemission on oxides and GaN: 7% off on average (our mark is 10%), and 3 are too large in size; the changes between them are 71% off (mark 50%), and 24 of 27 go the right way. This missed our marks. A search with twice the effort, from another seed, found a lower form, by over 0.02 J/m², in 3 of 34 films with an ending or moved ions that keep their phase. The largest gain was 0.09 J/m², or 8% of their mean surface energy. The records give the forms so found, but a film with no such start may have missed as much. One-shot gaps are wider than self-consistent ones by 10% in TiO2, 32% in CeO2, and within 5% of them in our other compounds that had both."], "members": [{"member": "n = 1", "note": "It has left its phase, as it was cut, and its middle fits the monoclinic (P2₁/c) crystal.", "r²SCAN+rVV10": 4.15, "one-shot HSE06": 5.34, "HSE06": 5.24}, {"member": "n = 2", "note": "It has left its phase, as it was cut, and its middle fits the monoclinic (P2₁/c) crystal.", "r²SCAN+rVV10": 4.46, "one-shot HSE06": 5.67, "HSE06": 5.58}], "agreement": {"margin": 0.05, "all methods": {"on_each_member's_sign": {"agree": 2, "disagree": 0}, "on_each_pair's_order": {"agree": 1, "disagree": 0}}, "one-shot HSE06 against r²SCAN+rVV10": {"on_each_member's_sign": {"agree": 2, "disagree": 0}, "on_each_pair's_order": {"agree": 1, "disagree": 0}, "mean_difference": 1.2, "mean_absolute_difference_as_percent_of_the_mean_size": 27.9, "mean_absolute_difference_in_changes_between_members_as_percent_of_their_mean_size": 6.5}, "HSE06 against r²SCAN+rVV10": {"on_each_member's_sign": {"agree": 2, "disagree": 0}, "on_each_pair's_order": {"agree": 1, "disagree": 0}, "mean_difference": 1.1, "mean_absolute_difference_as_percent_of_the_mean_size": 25.7, "mean_absolute_difference_in_changes_between_members_as_percent_of_their_mean_size": 9.7}}}, {"quantity": "the vacuum's level beside the polarisation's negative face, over that beside its positive one, in eV", "methods_and_checks": ["Single points, in VASP unless another code is named, on r²SCAN+rVV10 structures that the learned potential PET-MAD searched, at 0 K with static nuclei. One-shot HSE06 is HSE06's energy and levels on r²SCAN+rVV10's orbitals, without self-consistency. It hasn't been checked against measurements. A search with twice the effort, from another seed, found a lower form, by over 0.02 J/m², in 3 of 34 films with an ending or moved ions that keep their phase. The largest gain was 0.09 J/m², or 8% of their mean surface energy. The records give the forms so found, but a film with no such start may have missed as much."], "members": [{"member": "n = 1", "note": "It has left its phase, as it was cut, and its middle fits the monoclinic (P2₁/c) crystal.", "r²SCAN+rVV10": 0.4, "r²SCAN": 0.4, "PBEsol": 0.37, "LDA": 0.37}, {"member": "n = 2", "note": "It has left its phase, as it was cut, and its middle fits the monoclinic (P2₁/c) crystal.", "r²SCAN+rVV10": 0.0, "r²SCAN": 0.0, "PBEsol": 0.0, "LDA": 0.0}], "agreement": {"margin": 0.05, "all methods": {"on_each_member's_sign": {"agree": 1, "disagree": 0, "too_close_to_tell": 1}, "on_each_pair's_order": {"agree": 1, "disagree": 0}}, "r²SCAN against r²SCAN+rVV10": {"on_each_member's_sign": {"agree": 1, "disagree": 0, "too_close_to_tell": 1}, "on_each_pair's_order": {"agree": 1, "disagree": 0}, "mean_difference": 0.0, "mean_absolute_difference_as_percent_of_the_mean_size": 0.0, "mean_absolute_difference_in_changes_between_members_as_percent_of_their_mean_size": 0.0}, "PBEsol against r²SCAN+rVV10": {"on_each_member's_sign": {"agree": 1, "disagree": 0, "too_close_to_tell": 1}, "on_each_pair's_order": {"agree": 1, "disagree": 0}, "mean_difference": -0.015, "mean_absolute_difference_as_percent_of_the_mean_size": 7.5, "mean_absolute_difference_in_changes_between_members_as_percent_of_their_mean_size": 7.5}, "LDA against r²SCAN+rVV10": {"on_each_member's_sign": {"agree": 1, "disagree": 0, "too_close_to_tell": 1}, "on_each_pair's_order": {"agree": 1, "disagree": 0}, "mean_difference": -0.015, "mean_absolute_difference_as_percent_of_the_mean_size": 7.5, "mean_absolute_difference_in_changes_between_members_as_percent_of_their_mean_size": 7.5}}}]}